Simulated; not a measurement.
{"formula": "BaInBrCl2", "space_group": "P2_1/m", "property": "relaxed structure and formation energy", "method": {"name": "r²SCAN+rVV10", "program": "dft"}, "notes": ["A learned potential took the relaxation's first steps, and DFT finished it. No distortion of lower symmetry was looked for, except any that an order of spins or orbitals brings, so the crystal may be unstable against one.", "The hull is built from a list of measured and predicted phases of these elements, in the same method. Most of those were relaxed by a learned potential and then loosely by DFT, which in a few left the potential's cell as it was.", "A label such as Cl1 counts that element's sites, in the structure's order.", "The formation energy is relative to bcc Ba, fcc In, solid Br₂ and Cl₂ molecules.", "Our list of phases has no other structure of this formula, so none was compared.", "The gap of a halide in r²SCAN+rVV10 is typically 25 to 35% too narrow, by our tests."], "caution": "Some of these results are doubtful; see the notes after them.", "values": {"formation_energy_eV_per_atom": -2.005, "energy_above_hull_meV_per_atom": 109, "cohesive_energy_eV_per_atom": 3.8, "band_gap_eV": 3.53, "gap_is_direct": false, "least_direct_gap_eV": 3.57, "density_g_per_cm3": 4.01, "volume_Å3_per_atom": 33.36, "magnetic_order": "none", "dimensions_of_bonding": 3, "is_polar": false, "nearest_neighbours_Å": {"In–Cl": 2.95, "Ba–Cl": 3.05, "Ba–Br": 3.21}, "neighbours": {"Ba": "4 Cl (1 at 3.05, 2 at 3.10 and 1 at 3.25 Å) and 4 Br (1 at 3.21, 2 at 3.33 and 1 at 3.69 Å) [BaCl₄Br₄ cube]", "In": "4 Cl (1 at 2.95, 2 at 3.03 and 1 at 3.29 Å) and 1 Br at 3.31 Å [3 more Cl at 3.92 to 3.98 Å]", "Br": "4 Ba (1 at 3.21, 2 at 3.33 and 1 at 3.69 Å) and 1 In at 3.31 Å", "Cl1": "3 In (1 at 2.95 and 2 at 3.03 Å) and 1 Ba at 3.05 Å", "Cl2": "3 Ba (2 at 3.10 and 1 at 3.25 Å) and 1 In at 3.29 Å"}, "lowest_mixture_of_other_formulas": [{"formula": "BaCl2", "space_group": "Pnma", "share_of_atoms": 0.6, "formation_energy_eV_per_atom": -3.03, "structure_is_from": "the Materials Project"}, {"formula": "InBr", "space_group": "Cmcm", "share_of_atoms": 0.4, "formation_energy_eV_per_atom": -0.741, "structure_is_from": "the Materials Project"}], "energy_above_that_mixture_meV_per_atom": 109}, "structure": {"cell": {"a": 6.898, "b": 5.253, "c": 9.221, "beta": 93.41}, "sites": [["Ba", "2e", 0.2849, 0.25, 0.3958], ["In", "2e", 0.7165, 0.25, 0.0455], ["Br", "2e", 0.8201, 0.25, 0.4011], ["Cl", "2e", 0.1439, 0.25, 0.0759], ["Cl", "2e", 0.5295, 0.25, 0.7083]], "relaxed_in": "r²SCAN+rVV10", "before_relaxation": {"source": "a calculated one from the Alexandria database", "space_group": "P2_1/m", "cell": {"a": 8.433, "b": 5.069, "c": 9.832, "beta": 105}, "sites": [["Ba", "2e", 0.2437, 0.25, 0.4386], ["In", "2e", 0.7608, 0.25, 0.0035], ["Br", "2e", 0.8385, 0.25, 0.3693], ["Cl", "2e", 0.1238, 0.25, 0.1104], ["Cl", "2e", 0.5896, 0.25, 0.6548]]}}, "notes_on_the_results": {"notes": ["The crystal's relaxation moved far from the starting structure.", "Through its 4 Br and 4 Cl, Ba shares faces with 2 Ba, edges with 4 Ba and 3 In, and corners with 2 Ba and 4 In. Through its 1 Br and 4 Cl, In shares edges with 3 Ba and 2 In, and corners with 4 Ba and 2 In (In–Cl–In 120°).", "No moments survive from a start with parallel spins.", "The band gap is indirect, from a point near k = (0.5, 0.43, −0.5) to the zone-boundary point k = (0.5, 0, −0.5). The least direct gap lies at a point near k = (0.5, 0.36, −0.5). Here k is in the reciprocal axes of the conventional cell."], "on_the_method": {"known_error": "On compounds with a large volume per atom in our tests, it missed measured formation enthalpies by 0.06 eV per atom and volumes by 1.7% on average. Its competing phases and elements may have used any of our builds. Put on one zero, their energies agreed within 0.13 meV per atom in nine of ten, but about one magnetic run in fifty ended in another state."}}, "run_times": {"relaxation_and_ground_state": ["The learned potential PET-MAD, first guess at the structure, which DFT may not use (10 atoms): 13 s on 4 vCPUs (AMD EPYC).", "r²SCAN+rVV10 single point (10 atoms, 24 k-points, spin-polarised): 9 s on 4 vCPUs (AMD EPYC).", "r²SCAN+rVV10 relaxation, 3 runs (10 atoms): from 6 s (32 k-points, 3 steps) to 19 s (24 k-points, 14 steps) on 16 vCPUs (Intel Xeon), summing to 33 s.", "r²SCAN+rVV10 single point with band energies, 2 runs (10 atoms, 32 k-points): 6 s (bands at 74 k-points) and 7 s (bands at 84 k-points) on 16 vCPUs.", "r²SCAN+rVV10 single point with band energies (10 atoms, 32 k-points, bands at 27 k-points): 8 s on 4 vCPUs (AMD EPYC).", "Together these used 14 vCPU-minutes."]}}